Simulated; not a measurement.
{"formula": "Y2SnSe", "space_group": "R-3m", "property": "plasma frequency and Fermi velocity", "method": {"name": "r²SCAN+rVV10", "program": "The DFT code and BoltzTraP2 26.3.1", "known_error": "In our tests on 28 metals, its plasma frequencies missed the measured ones by 13% in the median and were mostly too high, most of all in the magnets Fe and FeSn, at 1.7 and 2.6 times the measured."}, "notes": ["BoltzTraP2 interpolated the bands from 1513 irreducible k-points. The sums over the Fermi surface are at 300 K, without spin–orbit coupling. The plasma frequency is Drude's, unscreened. All electrons are taken to have one mean free path λ, which isn't calculated. Correlations that make electrons heavier are left out."], "structure": {"cell": {"a": 4.226, "c": 20.931}, "sites": [["Y", "6c", 0, 0, 0.2485], ["Sn", "3a", 0, 0, 0], ["Se", "3b", 0, 0, 0.5]], "relaxed_in": "r²SCAN+rVV10", "starting_structure": "a calculated one from the Alexandria database"}, "values": {"plasma_frequency_eV": 2.71, "rms_fermi_velocity_1e5_m_per_s": 5.64, "resistivity_times_mean_free_path_1e-16_ohm_m2": 39.1, "lowest_plasma_frequency_eV": 2.3, "highest_plasma_frequency_eV": 2.9, "resistivity_times_mean_free_path_along_best_axis_1e-16_ohm_m2": 34.4, "resistivity_times_mean_free_path_along_worst_axis_1e-16_ohm_m2": 53.9}, "ground_state": {"method": "r²SCAN+rVV10", "program": "dft", "energy_above_hull_meV_per_atom": 35, "magnetic_order": "none"}, "notes_on_the_results": {"notes": ["The plasma frequency is 2.90 eV in the ab plane and 2.30 along c, with a root mean square of 2.71. On their own k-mesh, these sums have 0.24 states per eV and atom at the Fermi level.", "The resistivity times λ is 34.4 × 10⁻¹⁶ Ω m² in the ab plane and 53.9 along c, with a harmonic mean of 39.1.", "The remaining notes are on the crystal's structure and ground state.", "Another structure of this formula, one from Alexandria in space group I4_1/amd, lies 33 meV per atom below the crystal."]}, "run_times": {"this_property": ["r²SCAN+rVV10 single point with band energies, 2 runs (4 atoms, 500 k-points): 7 s (bands at 98 k-points) and 16 s (bands at 213 k-points) on 4 vCPUs.", "r²SCAN+rVV10 single point with band energies, 5 runs (4 atoms, 500 k-points): from 4 s (bands at 320 k-points) to 14 s (bands at 1,513 k-points) on 16 vCPUs, summing to 45 s.", "BoltzTraP2, band interpolation and Boltzmann transport, 4 runs (4 atoms, 4 bands): from 7 s (98 irreducible k-points) to 17 s (1,513 irreducible k-points) on 4 vCPUs (AMD EPYC), summing to 40 s.", "Together these used 16 vCPU-minutes."]}}